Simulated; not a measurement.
{"formula": "Ba3Ca2Si2N6", "space_group": "C2/c", "property": "point defect", "of": {"defect": "P on Si's site"}, "method": {"name": "HSE06 supercell at one k-point, with the atoms held where r²SCAN left them after a search in PBEsol, and corrected for its size", "program": "VASP 6.6.1, with our DFT code for the band gap and the permittivities, and pydefect 0.10.1 for the correction"}, "notes": ["Charges from +1 to −1 were calculated, in a supercell of 78 atoms whose images lie 10.1 Å apart. There, at one mean-value k-point, away from Γ, VASP relaxed eleven defect structures with PBEsol, and then, with r²SCAN, the best at each charge that the defect held. A relaxation stops, often at its first step in the second functional, once it is predicted to gain under 4 meV more in the first or 8 meV in the second, and that gain is counted. One that runs out of steps may have up to 50 meV left. The size correction (after Kumagai and Oba) uses a static permittivity of 16.4 to 19.9 by axis.", "Only the nearest neighbours are listed, so longer bonds may be left out.", "The remaining notes are on the crystal's structure and ground state.", "The gap in r²SCAN is typically 20 to 30% too narrow, by our tests."], "caution": "Some of these results are doubtful; see the notes after them.", "values": {"host_band_gap_eV": 2.63, "stable_charges": [1, 0], "further_charges_may_be_stable": true, "transition_levels": [{"charges": "+1/0", "above_valence_band_eV": null, "below_conduction_band_eV": null}]}, "structure": {"cell": {"a": 10.06, "b": 6.833, "c": 13.288, "beta": 101.51}, "sites": [["Ba", "4e", 0, 0.0964, 0.25], ["Ba", "8f", 0.0599, 0.2373, 0.9923], ["Ca", "8f", 0.152, 0.4406, 0.7174], ["Si", "8f", 0.221, 0.3511, 0.4205], ["N", "8f", 0.0637, 0.4535, 0.3707], ["N", "8f", 0.1671, 0.1036, 0.6613], ["N", "8f", 0.2126, 0.0908, 0.4461]], "relaxed_in": "r²SCAN", "starting_structure": "a calculated one from the Materials Project"}, "ground_state": {"method": "r²SCAN", "program": "our DFT code", "energy_above_hull_meV_per_atom": 0, "magnetic_order": "none"}, "notes_on_the_results": {"notes": ["VASP then ran HSE06 on three of the defect's structures and on the perfect cell, with the atoms held. Those are the states that were stable in r²SCAN or might become so, and the hybrid hasn't tested any other charge. The valence-band top is the perfect cell's highest level, moved by r²SCAN's step from its k-point to the true top, and the gap of 2.6 eV is HSE06's by our DFT code.", "As the Fermi level rises through the gap, the defect's charge goes from +1 to 0. (+1/0) isn't settled: at a charge of 0, the search for a trapped electron found only one that has at most a quarter of its orbital on any one atom, and whose depth this method can't give. It isn't known whether the defect can turn negative.", "Counting from the valence-band top, the study from r²SCAN's energies, in the same gap, has (+1/0) not settled.", "At a charge of +1, it has 4 N at 1.63 to 1.72 Å, where Si had 4 N at 1.74 to 1.82 Å.", "In HSE06 some of the charge is in a band at a charge of 0, so that state is left out.", "These further numbers aren't settled. A state at a charge of 0 isn't counted, since some of the charge is in a band. If it is counted, then by HSE06's own states, at +1, 0 and −1, (+1/0) lies 0.03 eV inside the conduction band. The energy of an electron in a wide orbital depends on the cell. At its one k-point, the perfect crystal's lowest empty level lies 0.30 eV above the conduction-band bottom, and the electron gains up to 0.10 eV by exchange with itself.", "HSE06 often makes so wide a gap too narrow, by a few tenths of an eV or, in the widest, by over 2 eV, so levels may lie further from one edge or both than is given, and one just inside the true gap may be missed."], "on_the_method": {"known_error": "Twenty donors' levels were 0.13 eV from measured ones on average, but the eight deeper than 0.1 eV were 0.3 off and the worst 1.2."}}, "run_times": {"this_property": ["Our DFT code, r²SCAN single point (26 atoms, 24 k-points): 15 s on 4 vCPUs (AMD EPYC).", "Our DFT code, HSE06 single point with band energies (26 atoms, 30 k-points, bands at 2 k-points): 3.7 min on 16 vCPUs (AMD EPYC).", "Our DFT code, r²SCAN single point with band energies (26 atoms, 42 k-points, bands at 4 k-points): 9 s on 16 vCPUs (AMD EPYC).", "Our DFT code, r²SCAN DFPT Γ-point phonons, permittivity and Born charges with their ground state (26 atoms, 36 k-points, further k-points of its own for the field's response): 2.3 min on 16 vCPUs (AMD EPYC).", "pydefect, finite-size charge corrections, 16 runs: 2 to 4 s each on 4 vCPUs, summing to 39 s.", "Its runs, timed or not, include those on the perfect crystal, and the semilocal search for the defect's structures."]}}